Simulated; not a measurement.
{"formula": "Cr3B7O13I", "space_group": "F-43c", "property": "altermagnetism and spin splitting", "method": {"name": "r²SCAN+U (U = 1 eV on Cr)", "program": "dft", "known_error": "Its classing of a given order agreed with a second analysis for all 137 antiferromagnets in our tests, and r²SCAN overstated the largest splitting by 40% in the one metal that we set against photoemission (Yang et al., arXiv:2405.12575)."}, "notes": ["These values belong to the calculated collinear order, which may well not be the real one, and another order would have others.", "In the calculated order, spins are opposed in half of the Cr–Cr pairs at 4.31 Å and in all at 6.10 Å. The real crystal's pattern can be another.", "The splittings leave out spin–orbit coupling, and are between each band and the same band of the other spin at its k-point. A mean splitting is over a mesh of 251 k-points that is skewed to keep off the planes where symmetry allows no splitting. Bands are paired in order of energy, which understates a splitting where they cross.", "The remaining notes are on the crystal's structure and ground state.", "In our tests on oxides, the gap in r²SCAN with a U missed measured ones by 0.5 eV on average, and was about as often too wide as too narrow.", "r²SCAN+U can choose the wrong magnetic order, or give one to a crystal that really has none."], "caution": "The crystal's structure or ground state is in some doubt; see the notes after the results.", "structure": {"cell": {"a": 12.191}, "sites": [["Cr", "24c", 0, 0.25, 0.25], ["B", "24d", 0.25, 0, 0], ["B", "32e", 0.0798, 0.0798, 0.0798], ["O", "8a", 0, 0, 0], ["O", "96h", 0.0193, 0.0958, 0.6795], ["I", "8b", 0.25, 0.25, 0.25]], "relaxed_in": "r²SCAN+U (U = 1 eV on Cr)", "starting_structure": "a measured one from the Crystallography Open Database"}, "values": {"is_altermagnet": true, "largest_spin_moment_within_a_sphere_μB": 3.15, "wave_type": "g", "mean_splitting_in_the_top_1_eV_of_filled_states_eV": 0.0, "mean_splitting_in_the_bottom_1_eV_of_empty_states_eV": 0.0, "largest_splitting_in_those_filled_states_eV": 0.001, "is_clearly_below_other_sorts_of_order": null, "best_other_order_less_best_altermagnet_meV_per_magnetic_atom": 9.9}, "ground_state": {"method": "r²SCAN+U", "program": "dft", "energy_above_hull_meV_per_atom": 0, "magnetic_order": "antiferromagnetic"}, "notes_on_the_results": {"notes": ["It is an altermagnet, of g-wave type. No translation or inversion takes one spin's atoms to the other's, but a glide reflection does. So the two spins' bands are split, with a sign that changes across four surfaces through Γ. Of the orders that were searched, the best that isn't an altermagnet lies 9.9 meV per Cr higher. That compares the best order of each sort on the structure and k-points of the search's rougher runs, and so leaves out what each gains by relaxing. An order that alternates from cell to cell is no altermagnet. For each of the 3 distinct ways to double the cell, the one that is most like this order was also run, with no atom moved from this order's own relaxed structure. The lowest of those, which alternates across the (100) planes, lies 10 meV per Cr higher. The energy that is given for the best other order counts the lowest of the doubled cells too.", "The remaining notes are on the crystal's structure and ground state.", "The lowest calculated mixture of competing phases rests on the fitted energy of Cr, with which that metal's compounds are usually off by 0.1 eV for each of its atoms, and seldom by over 0.3. Alloys and other metal-rich compounds of Cr are left out in r²SCAN+U, and one of them might lower the mixture."]}, "run_times": {"this_property": ["r²SCAN+U single point with band energies (48 atoms, 5×5×5 k-mesh, bands at 125 k-points, spin-polarised): 3.5 min on 16 vCPUs (AMD EPYC).", "r²SCAN+U single point, 4 runs (spin-polarised): from 31 s (48 atoms, 4×4×4 k-mesh) to 2.4 min (96 atoms, 32 k-points) on 16 vCPUs (AMD EPYC), summing to 7.0 min.", "Together these used 2.8 vCPU-hours."]}}